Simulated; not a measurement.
{"formula": "CaAuGa", "space_group": "Pnma", "property": "relaxed structure and formation energy", "method": {"name": "r²SCAN", "program": "our DFT code", "known_error": "On alloys and other crystals with few anions or none in our tests, it missed measured formation enthalpies by 0.05 eV per atom and volumes by 1.5% on average. Its competing phases and elements may have used one too. Put on one zero, their energies agreed within 0.13 meV per atom in nine of ten, but about one magnetic run in fifty ended in another state."}, "notes": ["A learned potential took the relaxation's first steps, and DFT finished it. No distortion of lower symmetry was looked for, except any that an order of spins or orbitals brings, so the crystal may be unstable against one.", "The values with spin–orbit coupling rest on a further run, with no atom moved. All the others leave it out. In our tests on six compounds, our DFT code and VASP differed by 0.01 eV per atom on average in the coupling's effect on the formation energy.", "The hull is built from a list of measured and predicted phases of these elements, in the same method. Most of those were relaxed by a learned potential and then loosely by DFT, which in a few left the potential's cell as it was.", "In our tests the cohesive energies of 22 transition metals missed by 0.4 eV per atom on average, and a compound carries its elements' errors in proportion.", "The states at the Fermi level are averaged over about 0.1 eV.", "The formation energy is relative to fcc Ca, fcc Au and α-Ga.", "A real form can lie above another if it is made at high pressure or temperature. DFT can also misrank two forms, as r²SCAN puts rutile above anatase, and hcp Co above bcc."], "structure": {"cell": {"a": 7.298, "b": 4.548, "c": 7.666}, "sites": [["Ca", "4c", 0.0062, 0.25, 0.1994], ["Au", "4c", 0.2956, 0.25, 0.907], ["Ga", "4c", 0.1802, 0.25, 0.5802]], "relaxed_in": "r²SCAN", "before_relaxation": {"source": "a measured one from the Crystallography Open Database", "space_group": "Pnma", "cell": {"a": 7.282, "b": 4.542, "c": 7.733}, "sites": [["Ca", "4c", 0.0062, 0.25, 0.1994], ["Au", "4c", 0.2947, 0.25, 0.9063], ["Ga", "4c", 0.1807, 0.25, 0.5792]]}}, "values": {"formation_energy_eV_per_atom": -0.769, "energy_above_hull_meV_per_atom": 7, "cohesive_energy_eV_per_atom": 3.55, "band_gap_eV": 0.0, "states_at_fermi_level_per_eV_per_atom": 0.41, "unenhanced_sommerfeld_coefficient_mJ_per_K2_per_mol_of_atoms": 0.96, "density_g_per_cm3": 8.01, "volume_Å3_per_atom": 21.2, "magnetic_order": "none", "formation_energy_with_spin_orbit_eV_per_atom": -0.79, "band_gap_with_spin_orbit_eV": 0.0, "states_at_fermi_level_with_spin_orbit_per_eV_per_atom": 0.42, "dimensions_of_bonding": 3, "is_polar": false, "nearest_neighbours_Å": {"Au–Ga": 2.64, "Ca–Au": 3.08}, "neighbours": {"Ca": "6 Au at 3.08 to 3.39 Å, 6 Ga at 3.14 to 3.35 Å and 4 Ca (2 at 3.73 and 2 at 3.81 Å)", "Au": "4 Ga (3 at 2.64 and 1 at 2.81 Å) and 6 Ca at 3.08 to 3.39 Å", "Ga": "4 Au (3 at 2.64 and 1 at 2.81 Å) and 6 Ca at 3.14 to 3.35 Å"}, "shortest_distances_of_other_pairs_Å": {"Ga–Ga": 3.69}, "lowest_mixture_of_other_formulas": [{"formula": "Ca5Au6Ga4", "space_group": "Cm", "share_of_atoms": 0.714, "formation_energy_eV_per_atom": -0.773, "structure_is_by_analogy": true}, {"formula": "Ca2AuGa3", "space_group": "Cm", "share_of_atoms": 0.286, "formation_energy_eV_per_atom": -0.683, "structure_is_by_analogy": true}], "energy_above_that_mixture_meV_per_atom": -22}, "measured": ["Measured at an unlisted temperature: a = 7.282 Å, b = 4.542 Å and c = 7.733 Å (Cordier et al., Journal of Alloys and Compounds, 1993; COD 1510615). The relaxed volume is 0.5% smaller. In the measured cell, the relaxed fractional coordinates put every atom within 0.01 Å of its measured place.", "Measured: volume 21.31 Å³/atom (diffraction)."], "notes_on_the_results": {"notes": ["The crystal lies 7 meV per atom above another structure of this formula, one built by analogy with a form of AcAuGa, in space group Imm2. That structure has a formation energy of −0.776 eV per atom and 21.4 Å³ per atom, and is listed with 6 atoms in its primitive cell. On its own mesh of k-points, that structure's gap is zero in r²SCAN.", "The relaxed crystal is itself among the listed phases, one from the Materials Project, and the Materials Project or the COD lists a sample in its space group.", "No lower state came from starting with parallel or opposed spins."]}, "run_times": {"relaxation_and_ground_state": ["Our DFT code, r²SCAN single point, 7 runs (12 atoms): from 14 s (128 k-points, light settings) to 30 s (128 k-points, spin-polarised, light settings) on 4 vCPUs (AMD EPYC), summing to 2.6 min.", "Our DFT code, r²SCAN single point, 4 runs: from 8 s (12 atoms, 128 k-points, spin-polarised, light settings) to 26 s (24 atoms, 64 k-points, spin-polarised, light settings) on 16 vCPUs (AMD EPYC), summing to 71 s.", "Our DFT code, r²SCAN relaxation, 2 runs (12 atoms, 4 steps): 11 s (160 k-points) and 16 s (350 k-points) on 16 vCPUs (AMD EPYC).", "Our DFT code, r²SCAN single point with band energies (12 atoms, 200 k-points, bands at 176 k-points): 13 s on 16 vCPUs (AMD EPYC).", "Our DFT code, r²SCAN single point with density of states (12 atoms, 108 k-points, 864-point k-mesh for the density of states): 14 s on 16 vCPUs (AMD EPYC).", "Our DFT code, r²SCAN+SOC single point with density of states (12 atoms, 108 k-points, 864-point k-mesh for the density of states): 50 s on 16 vCPUs (AMD EPYC).", "Together these used 57 vCPU-minutes."]}}